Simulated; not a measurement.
{"series": "Ru(cymene)(tmm)* + O* → Ru(cyclo[C(C(CH3)2)CHCHC(CH3)CHCH])(tmm)* + OH* (tmm is trimethylenemethane, C4H6) (cymene is p-cymene, C10H14) on Ru(0001)", "what_changes": "the layer that covers the face", "about": "These values are gathered from the members' own records, and the series may have further members that aren't given here. A pair of members is compared in the methods that have both. The methods disagree on it if two put it in opposite orders, each by more than any stated margin, and it's otherwise too close to tell if one is within that margin. Signs are counted likewise. A percentage is null where the mean size is within the margin. Agreement between methods doesn't show that they're right.", "quantities": [{"quantity": "the top above the reactants, in eV", "methods_and_checks": ["Plane-wave PAW DFT. rev-vdW-DF2 made the structures and vibrations, from starts that learned potentials proposed, and r²SCAN+rVV10, optB88-vdW and RPBE are single points on those structures. optB88-vdW is close kin to rev-vdW-DF2, so their agreement shows little. RPBE has no dispersion, so it binds large fragments too weakly, to the slab and to each other. A star marks what is adsorbed. Energies are electronic, with no zero-point energy unless they say so. PET-MAD ran with D3 dispersion. A covered cell keeps its whole layer, and no barrier to getting through that is counted. Against 15 barriers of small molecules on Ru, Rh, Ir and NiAl, derived from measurements (three are those of functionals that match molecular beams, one of them RPBE), the mean absolute error was 0.41 eV (46% of the mean size) in rev-vdW-DF2, 0.50 (55%) in r²SCAN+rVV10, 0.35 (39%) in optB88-vdW and 0.16 (18%) in RPBE. On average rev-vdW-DF2 put the 7 from the gas 0.56 eV (77%) too low, the 5 splittings on the surface 0.29 eV (31%) too low and the 3 recombinations 0.28 eV (22%) too high. In rev-vdW-DF2, 29 differences between them of over 0.2 eV (0.87 on average) were 58% off, and 86% had the right sign. So rev-vdW-DF2 missed our pass mark (0.2 eV and 25%, with differences under 50% off and 85% right in sign). RPBE met it. Trends between faces are barely tested. No measured case had a halogen, a precursor or a large ligand, or was on Mo or a silicide. That check is of clean faces. Among spectators only two values were checked, water's binding among O on Ru and CO's barrier to burning among O on Rh (with 0.44 of a layer, against the measured 0.5), and the mean absolute error was 0.18 eV (20% of the mean size) in rev-vdW-DF2, 0.33 (37%) in r²SCAN+rVV10, 0.18 (21%) in optB88-vdW and 0.27 (30%) in RPBE. These are too few for a pass."], "members": [{"member": "none", "note": "On the lowest proposed path DFT couldn't converge this step's saddle, so the barrier is only an estimate, which may be too high or too low.", "r²SCAN+rVV10": 1.47, "optB88-vdW": 1.43, "RPBE": 1.56}, {"member": "O*, 8 in the cell, or 5.0 a nm²", "rev-vdW-DF2": 1.48, "r²SCAN+rVV10": 1.73, "RPBE": 0.16}, {"member": "O*, 12 in the cell, or 7.5 a nm²", "rev-vdW-DF2": 1.28, "r²SCAN+rVV10": 1.48, "optB88-vdW": 1.19, "RPBE": 0.78}]}]}